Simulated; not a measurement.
{"formula": "Rb3AuPb4", "space_group": "Pmmn", "property": "effective masses", "method": {"name": "r²SCAN without spin–orbit coupling or phonons, as the bare bands' conductivity masses, averaged over each edge's carriers at 300 K", "program": "The DFT code and BoltzTraP2 26.3.1", "known_error": "In our tests against HSE06 with spin–orbit coupling, r²SCAN's mean masses were 8% off for the electrons of 12 semiconductors and 13% off for the holes of nine, which were mostly too light."}, "notes": ["A carrier's mass is the harmonic mean over directions.", "The distance to the next band is the least at one k-point, among the states within 0.1 eV of the edge.", "Spin–orbit coupling on its heavy atoms can change the masses markedly.", "Spin–orbit coupling splits a degenerate valence top, and can make the holes' density-of-states mass lighter.", "Values are capped at 50 mₑ. A heavier mass is only rough, and the interpolation's noise can make it far too light.", "Coordinates of k are in the reciprocal axes of the conventional cell.", "The remaining notes are on the crystal's structure and ground state.", "Without spin–orbit coupling, the gap in r²SCAN of a compound of Pb, Bi or Po can be far wider than the real one, as it is in PbTe and Bi₂Te₃."], "caution": "Some of these results are doubtful; see the notes after them.", "structure": {"origin_choice": 2, "cell": {"a": 7.182, "b": 13.408, "c": 6.896}, "sites": [["Rb", "2a", 0.25, 0.25, 0.0528], ["Rb", "4e", 0.25, 0.0001, 0.6753], ["Au", "2b", 0.25, 0.75, 0.8159], ["Pb", "4e", 0.25, 0.6292, 0.1674], ["Pb", "4f", 0.5213, 0.25, 0.5351]], "relaxed_in": "r²SCAN", "starting_structure": "a calculated one from the Materials Project"}, "values": {"electron_mass_mₑ": 0.46, "electron_masses_by_direction_mₑ": {"along c": 0.31, "along a": 0.54, "along b": 0.7}, "electron_density_of_states_mass_mₑ": 0.77, "effective_density_of_conduction_states_at_300_K_per_cm3": 1.7e+19, "conduction_bottom_at": "zone-boundary point k = (0.5, 0.5, 0)", "distance_to_the_next_conduction_band_eV": 0.0, "hole_mass_mₑ": 0.57, "hole_masses_by_direction_mₑ": {"along c": 0.31, "along a": 0.49, "along b": "over 50"}, "hole_density_of_states_mass_mₑ": 1.8, "effective_density_of_valence_states_at_300_K_per_cm3": 5.9e+19, "valence_top_at": "zone-boundary point k = (0.5, 0.5, 0.5)", "distance_to_the_next_valence_band_eV": 0.0}, "ground_state": {"method": "r²SCAN", "program": "dft", "energy_above_hull_meV_per_atom": 0, "magnetic_order": "none"}, "notes_on_the_results": {"notes": ["Two bands meet at the conduction bottom.", "Holes, whose edge lies at the zone-boundary point k = (0.5, 0.5, 0.5): 0.31 mₑ along c, 0.49 along a and 200 along b, with a harmonic mean of 0.57. Their density-of-states mass, with all bands and valleys, is 1.77 mₑ. Two bands meet at the edge.", "With spin–orbit coupling the valence top is at Γ, so the holes' masses may differ from these.", "The remaining notes are on the crystal's structure and ground state.", "The crystal's relaxation moved far from the starting structure."]}, "run_times": {"this_property": ["r²SCAN single point with band energies, 6 runs (16 atoms, 48 k-points): from 11 s (bands at 24 k-points) to 60 s (bands at 135 k-points) on 16 vCPUs (AMD EPYC), summing to 4.0 min.", "r²SCAN single point with band energies (16 atoms, 48 k-points, bands at 1 k-point): 28 s on 4 vCPUs (AMD EPYC).", "BoltzTraP2, band interpolation and Boltzmann transport (16 atoms, 8 bands, 623 irreducible k-points): 13 s on 4 vCPUs (Intel Xeon).", "Together these used 66 vCPU-minutes."]}}